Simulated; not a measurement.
{"formula": "Ag2Zr3OF12", "space_group": "R-3m", "property": "relaxed structure and formation energy", "method": {"name": "r²SCAN", "program": "dft", "known_error": "On oxides and halides in our tests, it missed measured formation enthalpies by 0.07 eV per atom and volumes by 1% on average. Its competing phases and elements may have used any of our builds. Put on one zero, their energies agreed within 0.13 meV per atom in nine of ten, but about one magnetic run in fifty ended in another state."}, "notes": ["A learned potential took the relaxation's first steps, and DFT finished it. No distortion of lower symmetry was looked for, except any that an order of spins or orbitals brings, so the crystal may be unstable against one.", "The hull is built from a list of measured and predicted phases of these elements, in the same method. Most of those were relaxed by a learned potential and then loosely by DFT, which in a few left the potential's cell as it was.", "In our tests the cohesive energies of 22 transition metals missed by 0.4 eV per atom on average, and a compound carries its elements' errors in proportion.", "A label such as Ag1 counts that element's sites, in the structure's order.", "Our list of phases has no other structure of this formula, so none was compared.", "r²SCAN puts Cu's and Ag's filled d levels too high, so such a compound's gap is typically 1 to 2 eV too narrow, and can close."], "structure": {"cell": {"a": 7.655, "c": 26.946}, "sites": [["Ag", "3a", 0, 0, 0], ["Ag", "3b", 0, 0, 0.5], ["Ag", "6c", 0, 0, 0.1328], ["Zr", "18h", 0.1515, 0.8485, 0.2665], ["O", "6c", 0, 0, 0.2831], ["F", "18f", 0.3466, 0, 0], ["F", "18h", 0.1119, 0.8881, 0.5868], ["F", "18h", 0.1425, 0.8575, 0.1931], ["F", "18h", 0.1605, 0.8395, 0.9179]], "relaxed_in": "r²SCAN", "before_relaxation": {"source": "a guess, made by putting other elements into another crystal's structure, and relaxing or resizing it with learned potentials", "space_group": "R-3m", "cell": {"a": 7.641, "c": 27.083}, "sites": [["Ag", "3a", 0, 0, 0], ["Ag", "3b", 0, 0, 0.5], ["Ag", "6c", 0, 0, 0.1345], ["Zr", "18h", 0.1517, 0.8483, 0.2668], ["O", "6c", 0, 0, 0.2836], ["F", "18f", 0.346, 0, 0], ["F", "18h", 0.1117, 0.8883, 0.5871], ["F", "18h", 0.144, 0.856, 0.1936], ["F", "18h", 0.1603, 0.8397, 0.9178]]}}, "values": {"formation_energy_eV_per_atom": -3.413, "energy_above_hull_meV_per_atom": 0, "cohesive_energy_eV_per_atom": 5.42, "band_gap_eV": 3.54, "gap_is_direct": false, "least_direct_gap_eV": 3.59, "density_g_per_cm3": 5.34, "volume_Å3_per_atom": 12.66, "magnetic_order": "none", "dimensions_of_bonding": 3, "is_polar": false, "nearest_neighbours_Å": {"Zr–F": 1.98, "Zr–O": 2.06, "Ag–F": 2.49}, "neighbours": {"Ag1": "12 F (6 at 2.65 and 6 at 3.07 Å) [distorted AgF₁₂ cuboctahedron; 6 more F at 3.64 Å]", "Ag2": "12 F (6 at 2.63 and 6 at 2.77 Å) [AgF₁₂ icosahedron]", "Ag3": "6 F (3 at 2.49 and 3 at 2.53 Å) [AgF₆ octahedron, angles 82 to 94°]", "Zr": "7 F at 1.98 to 2.20 Å and 1 O at 2.06 Å", "O": "3 Zr at 2.06 Å", "F1": "2 Zr at 2.16 Å (114° apart) and 1 Ag at 2.65 Å", "F2": "2 Zr at 2.14 Å (156° apart) and 1 Ag at 2.77 Å", "F3": "1 Zr at 1.98 Å and 2 Ag at 2.49 and 2.63 Å", "F4": "2 Zr at 2.20 Å (104° apart) and 2 Ag at 2.53 and 3.07 Å"}, "shortest_distances_of_other_pairs_Å": {"Zr–Zr": 3.48, "Ag–Ag": 3.58, "Ag–Zr": 3.61}, "lowest_mixture_of_other_formulas": [{"formula": "Ag7Zr6F31", "space_group": "R-3", "share_of_atoms": 0.698, "formation_energy_eV_per_atom": -3.162, "structure_is_from": "the Materials Project"}, {"formula": "ZrF4", "space_group": "P2_1/c", "share_of_atoms": 0.218, "formation_energy_eV_per_atom": -4.045, "structure_is_from": "the Materials Project"}, {"formula": "ZrO2", "space_group": "P2_1/c", "share_of_atoms": 0.083, "formation_energy_eV_per_atom": -3.742, "structure_is_from": "the Materials Project"}], "energy_above_that_mixture_meV_per_atom": -10}, "notes_on_the_results": {"notes": ["Through its 12 F, Ag1 shares faces with 2 Ag, and edges with 12 Zr. Through its 12 F, Ag2 shares faces with 6 Zr, and corners with 6 Ag. Through its 6 F, Ag3 shares a face with 1 Ag, and corners with 3 Ag (Ag–F–Ag 124°) and 9 Zr. Through its 1 O and 7 F, Zr shares a face with 1 Ag, edges with 2 Ag and 3 Zr, and corners with 3 Ag and 2 Zr.", "The formation energy is relative to fcc Ag, ω-Zr (lower in r²SCAN than its usual form), O₂ molecules and F₂ molecules.", "The relaxed crystal is itself among the listed phases, one built by analogy with a form of K₂Zr₃OF₁₂.", "No moments survive from a start with parallel spins.", "The band gap is indirect, from the zone-boundary point k = (0, 0.5, 1) to Γ. The least direct gap lies at Γ. Here k is in the reciprocal axes of the conventional cell."]}, "run_times": {"relaxation_and_ground_state": ["The learned potential PET-MAD, first guess at the structure, which DFT may not use (36 atoms): 18 s on 4 vCPUs (AMD EPYC).", "r²SCAN single point (36 atoms, 25 k-points, spin-polarised): 27 s on 4 vCPUs (AMD EPYC).", "r²SCAN relaxation, 2 runs (36 atoms): 10 s (25 k-points, 7 steps) and 15 s (108 k-points, 2 steps) on 16 vCPUs (AMD EPYC).", "r²SCAN single point with band energies, 2 runs (36 atoms, 25 k-points): 10 s (bands at 19 k-points) and 14 s (bands at 39 k-points) on 16 vCPUs (AMD EPYC).", "Together these used 16 vCPU-minutes."]}}